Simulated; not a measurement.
{"formula": "V2Mn4Zn3C3", "space_group": "C2/c", "property": "altermagnetism and spin splitting", "method": {"name": "r²SCAN", "program": "The DFT code and BoltzTraP2 26.3.1", "known_error": "Its classing of a given order agreed with a second analysis for all 137 antiferromagnets in our tests, and r²SCAN overstated the largest splitting by 40% in the one metal that we set against photoemission (Yang et al., arXiv:2405.12575)."}, "notes": ["These values belong to the calculated collinear order, which may well not be the real one, and another order would have others.", "The remaining notes are on the crystal's structure and ground state.", "r²SCAN can give a metal moments that are too large, or that the real one lacks, and can choose the wrong order."], "structure": {"cell": {"a": 8.635, "b": 5.004, "c": 13.216, "beta": 102.55}, "sites": [["V", "8f", 0.058, 0.0855, 0.9159], ["Mn", "8f", 0.1113, 0.4178, 0.0862], ["Mn", "8f", 0.2208, 0.4158, 0.4138], ["Zn", "4e", 0, 0.5674, 0.25], ["Zn", "8f", 0.1746, 0.0921, 0.2502], ["C", "4c", 0.25, 0.25, 0], ["C", "8f", 0.0815, 0.2437, 0.5002]], "relaxed_in": "r²SCAN", "starting_structure": "a calculated one from the Open Quantum Materials Database"}, "values": {"is_altermagnet": true, "largest_spin_moment_within_a_sphere_μB": 2.61, "wave_type": "d", "mean_splitting_in_the_top_1_eV_of_filled_states_eV": 0.055, "mean_splitting_in_the_bottom_1_eV_of_empty_states_eV": 0.051, "largest_splitting_in_those_filled_states_eV": 0.274, "largest_spin_polarisation_of_a_current_percent": 14, "is_clearly_below_other_sorts_of_order": null, "best_other_order_less_best_altermagnet_meV_per_magnetic_atom": 12}, "ground_state": {"method": "r²SCAN", "program": "dft", "energy_above_hull_meV_per_atom": 88, "magnetic_order": "antiferromagnetic"}, "notes_on_the_results": {"notes": ["In the calculated order, spins are opposed in all of the Mn1–Mn2 pairs at 2.78 Å and in all at 2.87 Å. An element's sites are numbered as they come in the structure. The real crystal's pattern can be another.", "It is an altermagnet, of d-wave type. No translation or inversion takes one spin's atoms to the other's, but a twofold rotation does. So the two spins' bands are split, with a sign that changes across two surfaces through Γ. Of the orders that were searched, the best that isn't an altermagnet lies 14 meV per Mn higher. That compares the best order of each sort on the structure and k-points of the search's rougher runs, and so leaves out what each gains by relaxing. The two oppose about the same shares of the near pairs of spins, so a list of orders by those shares may show them as one. An order that alternates from cell to cell is no altermagnet. For each of the 5 distinct ways to double the cell, the one that is most like this order was also run, with no atom moved from this order's own relaxed structure. The lowest of those, which alternates across the (001) planes, lies 12 meV per Mn higher. The energy that is given for the best other order counts the lowest of the doubled cells too.", "The splittings leave out spin–orbit coupling, and are between each band and the same band of the other spin at its k-point. A mean splitting is over a mesh of 251 k-points that is skewed to keep off the planes where symmetry allows no splitting. The largest splitting found in the top 1 eV of the filled states is 0.27 eV, between −0.05 and +0.22 eV from the Fermi level, at a point near k = (0.36, 0.21, −0.39). Bands are paired in order of energy, which understates a splitting where they cross. By BoltzTraP2, at 300 K and with one relaxation time for both spins, a current is polarised by up to 14%, one way roughly along [2 3 0] and the other way roughly along [2 −3 0]. Here k is in the reciprocal axes of the conventional cell."]}, "run_times": {"this_property": ["r²SCAN single point with band energies (24 atoms, 363 k-points, bands at 125 k-points, spin-polarised): 2.0 min on 16 vCPUs (Intel Xeon).", "BoltzTraP2, band interpolation and Boltzmann transport for one spin (24 atoms, 13 bands, 396 irreducible k-points): 3 s on 16 vCPUs (AMD EPYC).", "r²SCAN single point, 6 runs (spin-polarised): from 52 s to 4.5 min (both of those: 48 atoms, 96 k-points) on 16 vCPUs (Intel Xeon), summing to 12 min.", "Together these used 3.7 vCPU-hours."]}}